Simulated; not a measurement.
{"formula": "Tl2PbBe2F8", "space_group": "R-3m", "property": "band gap", "method": {"name": "HSE06, without phonons or spin–orbit coupling, but for the values that name the coupling", "program": "dft", "known_error": "In our tests on ten halides of Tl or Pb, HSE06 without spin–orbit coupling missed the measured gap by 0.3 eV on average, either way."}, "notes": ["HSE06's band edges were sought on its k-mesh, at points where the ground state's bands lie at or near their edges, and where its own levels pointed to a narrower gap. So a place that symmetry doesn't fix is usually taken from those bands, and is only rough.", "The change that spin–orbit coupling makes to the gap is from HSE06 made self-consistent with it.", "In our tests on five halides of Tl or Pb, HSE06's gap with the coupling was 0.4 to 1.0 eV narrower than the measured one.", "Coordinates of k are in the reciprocal axes of the conventional cell."], "structure": {"cell": {"a": 5.449, "c": 21.794}, "sites": [["Tl", "6c", 0, 0, 0.205], ["Pb", "3a", 0, 0, 0], ["Be", "6c", 0, 0, 0.3952], ["F", "6c", 0, 0, 0.3245], ["F", "18h", 0.1546, 0.8454, 0.5807]], "relaxed_in": "r²SCAN+rVV10", "starting_structure": "a calculated one, made by putting other elements into a structure from the Materials Project or the Crystallography Open Database and relaxing it with the learned potential PET-OMat"}, "values": {"band_gap_eV": 5.66, "gap_type": "indirect", "valence_top_at": "near k = (0.17, 0.17, 0)", "conduction_bottom_at": "near k = (0.32, 0.3, 0.09)", "least_direct_gap_eV": 5.9, "least_direct_gap_at": "near k = (0.32, 0.35, 0.59)", "band_gap_with_spin_orbit_eV": 5.35, "least_direct_gap_with_spin_orbit_eV": 5.56}, "ground_state": {"method": "r²SCAN+rVV10", "program": "dft", "energy_above_hull_meV_per_atom": 0, "band_gap_eV": 5.0, "band_gap_with_spin_orbit_eV": 4.67, "magnetic_order": "none"}, "run_times": {"this_property": ["HSE06 single point with band energies, 2 runs (13 atoms, bands at 5 k-points): 13 s (36 k-points) and 13 s (25 k-points) on 16 vCPUs.", "HSE06+SOC single point with band energies (13 atoms, 25 k-points, bands at 5 k-points): 2.9 min on 16 vCPUs (Intel Xeon).", "Together these used 53 vCPU-minutes."]}}